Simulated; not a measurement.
{"formula": "CsTlCo2Cl8", "space_group": "P-1", "property": "magnetic ground state among collinear orders", "method": {"name": "r²SCAN+U+rVV10 (U = 2.3 eV on Co)", "program": "dft", "known_error": "On oxides and halides with a U in our tests, it told rightly whether a magnet has a net moment or is an antiferromagnet in 158 of 184, missed measured ordered moments by 0.3 μB on average, and gave an order to 10 of 11 that really have none. Its competing phases and elements may have used any of our builds. Put on one zero, their energies agreed within 0.13 meV per atom in nine of ten, but about one magnetic run in fifty ended in another state."}, "notes": ["The moments are spins alone, and a site's is that within a sphere whose radius is about 0.4 of its atom's shortest bond.", "A label such as Cl3 counts that element's sites, in the structure's order.", "The values with spin–orbit coupling rest on a further run, with no atom moved and the spins started along c. All the others leave it out.", "In our tests on five chlorides and bromides, the gap in r²SCAN with a U was up to 1.5 eV too narrow.", "With a U, an order of the d orbitals can distort a crystal far more than it really does."], "caution": "Some of these results are doubtful; see the notes after them.", "values": {"magnetic_order": "antiferromagnetic", "kind_of_order_is_decided_in_this_method": true, "net_moment_μB_per_formula_unit": 0.0, "site_moments_μB": {"Co": [2.84, -2.84], "Cl3": [0.17, -0.17], "Cl1": [0.17, -0.17], "Cl2": [0.17, -0.17], "Cl4": [0.16, -0.16]}, "with_spin_orbit": {"sizes_of_spin_moments_μB": {"Co": 2.84, "Cl": 0.17}}, "without_it_on_the_same_k_points": {"sizes_of_spin_moments_μB": {"Co": 2.84, "Cl": 0.17}}, "list_of_orders": [{"order": "the ground state's order (spins opposed in none of the Co–Co pairs at 5.70 Å, none at 5.72 Å and all at 5.81 Å)", "energy_meV_per_magnetic_atom": -5.5}, {"order": "spins opposed in all of the Co–Co pairs at 5.70 Å, all at 5.72 Å and none at 5.81 Å", "energy_meV_per_magnetic_atom": -5.1}, {"order": "spins opposed in all of the Co–Co pairs at 5.70 Å, none at 5.72 Å and all at 5.81 Å", "energy_meV_per_magnetic_atom": -4.2}, {"order": "spins opposed in none of the Co–Co pairs at 5.70 Å, all at 5.72 Å and none at 5.81 Å", "energy_meV_per_magnetic_atom": -4.1}, {"order": "parallel spins", "energy_meV_per_magnetic_atom": 0}]}, "structure": {"cell": {"a": 6.585, "b": 6.661, "c": 9.973, "alpha": 71.43, "beta": 70.85, "gamma": 61.02}, "sites": [["Cs", "1a", 0, 0, 0], ["Tl", "1h", 0.5, 0.5, 0.5], ["Co", "2i", 0.2623, 0.2521, 0.2313], ["Cl", "2i", 0.0365, 0.44, 0.6925], ["Cl", "2i", 0.1779, 0.9508, 0.3129], ["Cl", "2i", 0.3307, 0.3376, 0.9961], ["Cl", "2i", 0.4298, 0.8428, 0.685]], "relaxed_in": "r²SCAN+U+rVV10 (U = 2.3 eV on Co)", "starting_structure": "a calculated one from the Alexandria database"}, "ground_state": {"method": "r²SCAN+U+rVV10", "program": "dft", "energy_above_hull_meV_per_atom": 169}, "notes_on_the_results": {"notes": ["By their coarse meshes of k-points, the list's energies can be several meV off.", "The crystal's relaxation began in space group R-3 with 12 atoms in the primitive cell, and didn't keep that symmetry.", "Spins are parallel out to 5.73 Å, and opposed in all of the Co–Co pairs at 5.82 Å and in all at 6.26 Å. The spins form alternating (101) layers, 5.3 Å apart.", "This is the lowest state found from 22 collinear starts. The list's distances and energies, per Co, are from rougher runs with fewer k-points, on the structure relaxed from parallel spins. With the two compared states relaxed and with the full k-points, this state lies 5.7 meV per Co below parallel spins. The list leaves out further states, from −3.6 up.", "The electrons with a U may settle in several states, and this is the lowest that a search found in this cell. The orbitals with a U have less symmetry than the starting structure, and the atoms were free to follow. A run that starts from free atoms' orbitals, with high parallel spins, ends instead in a metal. That lies 49 meV per atom above the lowest state that a search of the orbitals finds, with both on a starting guess that a learned potential had relaxed and DFT hadn't."]}}